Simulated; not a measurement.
{"series": "XPS lines: C in place of O at the interface, for amorphous HfO₂ between electrodes, by the electrode", "what_changes": "the electrode. The atom with the hole differs too, as each member says", "about": "These values are gathered from the members' own records, and the series may have further members that aren't given here. A pair of members is compared in the methods that have both. The methods disagree on it if two put it in opposite orders, each by more than any stated margin, and it's otherwise too close to tell if one is within that margin. Signs are counted likewise. A percentage is null where the mean size is within the margin. Agreement between methods doesn't show that they're right.", "quantities": [{"quantity": "the added atom's C 1s binding energy from the Fermi level, in eV", "methods_and_checks": ["XPS binding energies by ΔSCF in VASP 6.6.1, with plane waves to 420 eV and PAW potentials, in the meta-GGA r²SCAN, the meta-GGA LAK and the GGA PBEsol, each self-consistent. A binding energy is the total energy with one core electron taken from one atom, less the ground state's, with the atoms held. The valence electrons relax about the hole. The hole is spherical and has no spin, and the other core electrons are frozen, so there are no multiplets, spin–orbit splittings, satellites or widths. The structures were relaxed beforehand in our DFT code's r²SCAN. The runs have the one k-point (¼, ¼, 0), 0.2 eV of Gaussian smearing and no spin. The electron goes to the Fermi level, so the cell stays neutral. The hole's periodic images are removed by this study's own model of a Gaussian charge between grounded plates, with the oxide's calculated optical permittivity. The metal's electrons screen the hole, partly on its own atom, whose gain is counted in the bands within about 1 eV of the Fermi level. Holes are made only in the metal and within about 5.5 Å of it, since in so small a cell a further one and its images can pull the oxide's conduction band down to the Fermi level. The defect has the lowest form that a search found near its site, from starts that were built by rule or proposed by learned potentials. It's named as it was built, and its bonds show what it became. Only a few of the added and near atoms have a hole. Most near ones were picked for a bond to an added atom or for the largest change of their potential in our DFT code, so they aren't typical. The Fermi level sets its charge. Its own images are removed by that model too, with the static permittivity and a charge that is fitted to the far atoms' levels. Each binding energy is calculated as a difference from the same line in a gas, and put on an absolute scale by the measured C 1s at 290.91 eV in CH₄ (as given in Huang, J. Chem. Theory Comput., 20, 7990, 2024). A shift uses no measured value. Against measurements, this study's HSE06 values (r²SCAN's at metals) were off on average by 0.32 eV (28.4%) in 55 shifts of atoms at interfaces or defects (with the right sign in 50 of the 51 of 0.3 eV or more), 0.33 eV (12.1%) in 16 shifts between layers (with the right sign in 16 of the 16 of 0.3 eV or more) and 0.42 eV (42% of a typical shift of 1 eV) in 38 lines counted from another element's or from a metal's Fermi level. Our marks are 25% with nine right signs in ten for each of the first two groups, and 0.5 eV for the third. By those, the first misses. Without GeO₂'s values, whose miss led us to change Ge's PAW file, the first group was 0.29 eV (26.6%) off, and the first misses. 49 more measured values have no calculated one. A measured peak's assignment to a bonding is itself often inferred, and some were measured on another shell, as Ga's and Ge's 3d. As a test of the frozen core, HSE06's shifts between gas molecules were set against all-electron ΔSCF in PySCF: C 1s was, on average over 6 shifts, 0.09 eV (2%) off, mostly too large. Each value is one atom's, in one small model, and atoms of one bonding differ by a few tenths of an eV in a glass. The core is frozen but for the hole."], "members": [{"member": "TiN(001) with 5.2 more O per nm²: C in place of O (built at O287), in the electrode's outer plane at interface 1: C302, added, with bonds to five Ti and one N", "note": "With the defect, N122 lies 1.5 Å from its own site in the clean stack; C302 lies 2.6 Å from the site of O287, on which it was put; 6 bonds beyond the defect's own atoms have formed or broken, so the changes include a rearrangement of the stack.", "r²SCAN": 283.38, "LAK": 283.34, "PBEsol": 283.67}, {"member": "Ti₃AlC(001): C in place of O (built at O237), 0.4 Å outside the electrode's outer plane at interface 1: C286, added, with bonds to three Ti, two Al and one Hf", "note": "With the defect, C286 lies 2.1 Å from the site of O237, on which it was put; 5 bonds beyond the defect's own atoms have formed or broken, so the changes include a rearrangement of the stack.", "r²SCAN": 282.62, "LAK": 282.59, "PBEsol": 282.96}], "agreement": {"margin": 0.1, "all methods": {"on_each_member's_sign": {"agree": 2, "disagree": 0}, "on_each_pair's_order": {"agree": 1, "disagree": 0}}, "LAK against r²SCAN": {"on_each_member's_sign": {"agree": 2, "disagree": 0}, "on_each_pair's_order": {"agree": 1, "disagree": 0}, "mean_difference": -0.035, "mean_absolute_difference_as_percent_of_the_mean_size": 0.0, "mean_absolute_difference_in_changes_between_members_as_percent_of_their_mean_size": 1.3}, "PBEsol against r²SCAN": {"on_each_member's_sign": {"agree": 2, "disagree": 0}, "on_each_pair's_order": {"agree": 1, "disagree": 0}, "mean_difference": 0.315, "mean_absolute_difference_as_percent_of_the_mean_size": 0.1, "mean_absolute_difference_in_changes_between_members_as_percent_of_their_mean_size": 6.6}}}, {"quantity": "the change that the defect makes in an atom's Hf 4f binding energy, in eV", "methods_and_checks": ["XPS binding energies by ΔSCF in VASP 6.6.1, with plane waves to 420 eV and PAW potentials, in the meta-GGA r²SCAN, the meta-GGA LAK and the GGA PBEsol, each self-consistent. A binding energy is the total energy with one core electron taken from one atom, less the ground state's, with the atoms held. The valence electrons relax about the hole. The hole is spherical and has no spin, and the other core electrons are frozen, so there are no multiplets, spin–orbit splittings, satellites or widths. The structures were relaxed beforehand in our DFT code's r²SCAN. The runs have the one k-point (¼, ¼, 0), 0.2 eV of Gaussian smearing and no spin. The electron goes to the Fermi level, so the cell stays neutral. The hole's periodic images are removed by this study's own model of a Gaussian charge between grounded plates, with the oxide's calculated optical permittivity. The metal's electrons screen the hole, partly on its own atom, whose gain is counted in the bands within about 1 eV of the Fermi level. Holes are made only in the metal and within about 5.5 Å of it, since in so small a cell a further one and its images can pull the oxide's conduction band down to the Fermi level. The defect has the lowest form that a search found near its site, from starts that were built by rule or proposed by learned potentials. It's named as it was built, and its bonds show what it became. Only a few of the added and near atoms have a hole. Most near ones were picked for a bond to an added atom or for the largest change of their potential in our DFT code, so they aren't typical. The Fermi level sets its charge. Its own images are removed by that model too, with the static permittivity and a charge that is fitted to the far atoms' levels. Each binding energy is calculated as a difference from the same line in a gas. A shift uses no measured value. Against measurements, this study's HSE06 values (r²SCAN's at metals) were off on average by 0.32 eV (28.4%) in 55 shifts of atoms at interfaces or defects (with the right sign in 50 of the 51 of 0.3 eV or more), 0.33 eV (12.1%) in 16 shifts between layers (with the right sign in 16 of the 16 of 0.3 eV or more) and 0.42 eV (42% of a typical shift of 1 eV) in 38 lines counted from another element's or from a metal's Fermi level. Our marks are 25% with nine right signs in ten for each of the first two groups, and 0.5 eV for the third. By those, the first misses. Without GeO₂'s values, whose miss led us to change Ge's PAW file, the first group was 0.29 eV (26.6%) off, and the first misses. 49 more measured values have no calculated one. A measured peak's assignment to a bonding is itself often inferred, and some were measured on another shell, as Ga's and Ge's 3d. As a test of the frozen core, HSE06's shifts between gas molecules were set against all-electron ΔSCF in PySCF: Hf 4f was, on average over 3 shifts, 0.29 eV (21%) too large. Each value is one atom's, in one small model, and atoms of one bonding differ by a few tenths of an eV in a glass. The core is frozen but for the hole."], "members": [{"member": "TiN(001) with 5.2 more O per nm²: C in place of O (built at O287), in the electrode's outer plane at interface 1: Hf199, 3.4 Å from the defect's centre, with bonds to six O and one N", "note": "With the defect, N122 lies 1.5 Å from its own site in the clean stack; C302 lies 2.6 Å from the site of O287, on which it was put; 6 bonds beyond the defect's own atoms have formed or broken, so the changes include a rearrangement of the stack.", "r²SCAN": -0.09, "LAK": -0.1, "PBEsol": -0.08}, {"member": "Ti₃AlC(001): C in place of O (built at O237), 0.4 Å outside the electrode's outer plane at interface 1: Hf137, 4.0 Å from the defect's centre, with bonds to six O and one Al", "note": "With the defect, C286 lies 2.1 Å from the site of O237, on which it was put; 5 bonds beyond the defect's own atoms have formed or broken, so the changes include a rearrangement of the stack. In r²SCAN, LAK and PBEsol the hole on Hf137 with the defect takes much of an electron from the metal, so its line is a well-screened state's, up to about 1 eV under the poorly screened one. In r²SCAN, LAK and PBEsol the hole on Hf137 in the clean stack takes much of an electron from the metal, so its line is a well-screened state's, up to about 1 eV under the poorly screened one.", "r²SCAN": -0.54, "LAK": -0.56, "PBEsol": -0.43}], "agreement": {"margin": 0.1, "all methods": {"on_each_member's_sign": {"agree": 1, "disagree": 0, "too_close_to_tell": 1}, "on_each_pair's_order": {"agree": 1, "disagree": 0}}, "LAK against r²SCAN": {"on_each_member's_sign": {"agree": 1, "disagree": 0, "too_close_to_tell": 1}, "on_each_pair's_order": {"agree": 1, "disagree": 0}, "mean_difference": -0.015, "mean_absolute_difference_as_percent_of_the_mean_size": 4.8, "mean_absolute_difference_in_changes_between_members_as_percent_of_their_mean_size": 2.2}, "PBEsol against r²SCAN": {"on_each_member's_sign": {"agree": 1, "disagree": 0, "too_close_to_tell": 1}, "on_each_pair's_order": {"agree": 1, "disagree": 0}, "mean_difference": 0.06, "mean_absolute_difference_as_percent_of_the_mean_size": 19.0, "mean_absolute_difference_in_changes_between_members_as_percent_of_their_mean_size": 22.2}}}]}